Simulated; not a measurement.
{"material": "amorphous Al₇₉Na₂₁ oxide", "family": "silicate glasses and oxynitrides", "design": {"base": "Al", "second": "Na", "second_percent": 21, "third": null, "third_percent": 0, "fourth": null, "fourth_percent": 0, "nitrogen": 0}, "nominal_atomic_percent": {"Al": 34.5, "Na": 9.17, "O": 56.33}, "method": "One cell of this glass, which learned potentials quenched from the melt and DFT then relaxed. One cell's values scatter about the glass's. Springs kept the hot anions from pairing. So fast a quench leaves more disorder than a real glass has, and the composition may really crystallise or unmix. VASP then calculated the cells in r²SCAN+rVV10 at one k-point, without spin. A cell counts as relaxed if no force is over 0.15 eV/Å. A learned potential proposes how the ions follow a strain or a field, and directions in which it slides are pinned. That can leave one cell's modulus a fifth too high. The moduli are Voigt's averages, an upper bound. Neighbours are counted within 1.32 times the cation's usual distance to its three nearest anions, and their means are over the cations. The mean bond length averages each kind of bond's median. The formation energy is from the elements' crystals and molecules, whose runs had their own cutoff and k-meshes, with no correction. The electrons' responses are plain r²SCAN's. The spectrum is of independent electrons on a finer mesh, with the empty bands raised by HSE06's shift. Tauc's line is fitted where α is 30,000 to 200,000 per cm, and no gap is given where it ends well below the cells' lowest transitions. The index is at 633 nm, from ε∞ in a finite field, with that spectrum's dispersion.", "check_against_measurements": {"summary": "Against measurements on dense films and bulk glasses of oxides and oxynitrides, this method's mean error, and its root-mean-square error in a change, were: density 1% low and 5% (45 cases); Young's modulus 18% low and 21% (29 cases); index 1% high and 3% (34 cases); dielectric constant κ 3% low and 37% (76 cases); Tauc gap 13% low and 23% (31 cases, and 1 with no value). Over amorphous materials of all sorts, they were 1% high and 2% for 50 bond lengths, and 1% high and 13% for 53 coordination numbers. No formation energy or thermal conductivity was compared.", "properties": {"density": {"bar": "met", "least_change_taken_as_resolved": "12%"}, "Young's modulus": {"bar": "missed, with an error in a change of 21% (23% among films), against a bar of 11% and 64% for predicting no change", "least_change_taken_as_resolved": "26%"}, "refractive index": {"bar": "missed, with an error in a change of 4.1% among films, against a bar of 3.5% and 19% for predicting no change", "least_change_taken_as_resolved": "7%"}, "dielectric constant κ": {"bar": "missed, with an error in a change of 37% (45% among films), against a bar of 15% and 90% for predicting no change", "least_change_taken_as_resolved": "45%"}, "Tauc gap": {"bar": "missed, with an error in a change of 23%, against a bar of 9% and 39% for predicting no change", "least_change_taken_as_resolved": "26%"}, "mean bond length": {"bar": "missed, with an error in a change of 2.7% among films, against a bar of 2% and 22% for predicting no change", "least_change_taken_as_resolved": "4%"}, "mean coordination number": {"bar": "missed, with an error in a change of 13% (15% among films), against a bar of 10% and 69% for predicting no change", "least_change_taken_as_resolved": "17%"}}}, "atoms_in_the_cell": {"Al": 35, "Na": 9, "O": 57}, "density_g_per_cm3": 3.013, "youngs_modulus_gpa": 122.815, "mean_coordination": 4.841, "mean_bond_length_angstrom": 1.988, "formation_energy_ev_per_atom": -3.075, "static_dielectric_constant": 8.815, "refractive_index": 1.64, "tauc_gap_ev": 5.213, "bulk_modulus_gpa": 95.312, "shear_modulus_gpa": 47.779, "electronic_dielectric_constant": 2.649, "hse06_gap_between_levels_at_gamma_ev": 5.238, "failures": [], "structure_from_the_learned_potential": {"cubic_cell_side_angstrom": 10.45, "positions_angstrom": {"Al": [[5.244, 7.057, 3.518], [10.113, 1.883, 4.695], [3.366, 9.856, 3.245], [3.481, 10.403, 8.252], [4.841, 1.982, 6.501], [4.495, 4.04, 4.23], [7.528, 0.422, 6.832], [5.986, 4.129, 0.452], [0.041, 2.401, 0.615], [6.019, 1.596, 9.352], [7.867, 9.64, 0.228], [2.506, 5.498, 3.063], [2.604, 1.238, 5.227], [1.65, 9.89, 0.378], [10.034, 7.809, 9.717], [7.338, 1.937, 1.435], [8.457, 2.852, 8.901], [7.501, 8.026, 8.497], [7.118, 4.277, 3.459], [7.844, 6.621, 1.749], [0.306, 5.621, 0.575], [9.556, 9.395, 5.02], [3.586, 6.447, 5.885], [0.455, 6.459, 5.149], [6.929, 9.578, 3.197], [9.906, 4.233, 3.059], [5.644, 6.689, 9.894], [9.594, 0.347, 2.224], [2.959, 7.471, 1.165], [1.86, 8.942, 6.187], [7.299, 1.879, 4.68], [4.1, 4.231, 8.425], [2.15, 2.586, 2.593], [3.005, 2.244, 10.06], [9.71, 5.575, 7.995]], "Na": [[0.234, 7.925, 2.495], [1.662, 3.814, 6.759], [4.993, 9.579, 0.368], [6.565, 4.866, 7.154], [5.254, 8.962, 6.722], [2.517, 6.959, 8.719], [4.906, 1.677, 2.451], [7.535, 7.428, 5.462], [0.014, 0.655, 7.951]], "O": [[0.436, 5.894, 9.321], [8.691, 1.335, 5.773], [9.05, 1.879, 1.573], [10.135, 0.23, 3.858], [6.254, 3.372, 4.775], [0.458, 0.419, 1.102], [0.741, 5.467, 3.665], [6.223, 6.859, 8.214], [7.178, 2.99, 10.176], [1.799, 6.122, 1.392], [5.081, 9.614, 3.021], [5.127, 0.187, 8.699], [3.716, 5.525, 7.339], [6.788, 7.689, 2.808], [2.571, 0.476, 9.706], [3.638, 6.951, 2.748], [3.857, 2.624, 5.153], [5.664, 5.334, 3.565], [2.599, 9.181, 1.757], [1.98, 7.252, 5.686], [9.867, 7.722, 4.545], [7.809, 9.486, 4.719], [7.554, 1.452, 8.263], [4.713, 2.322, 0.096], [9.037, 7.18, 8.332], [2.675, 9.829, 4.876], [10.031, 2.349, 9.41], [10.196, 4.142, 1.257], [3.35, 3.876, 2.723], [8.687, 3.148, 4.02], [2.914, 8.909, 7.592], [9.221, 9.387, 9.65], [2.891, 1.148, 3.241], [0.003, 5.438, 6.446], [3.398, 0.996, 6.86], [8.502, 4.356, 8.091], [1.84, 2.562, 0.875], [7.435, 9.23, 7.286], [5.299, 3.012, 7.841], [8.391, 9.54, 1.929], [7.034, 1.052, 3.09], [8.417, 5.387, 2.94], [1.057, 1.86, 5.743], [2.685, 3.301, 8.754], [4.882, 4.97, 9.806], [0.231, 9.51, 6.382], [4.149, 7.535, 10.382], [4.962, 7.357, 5.243], [6.442, 3.372, 2.041], [1.241, 8.314, 10.213], [6.146, 0.996, 5.861], [6.7, 5.795, 0.693], [6.874, 8.274, 10.207], [6.788, 0.593, 0.372], [0.593, 2.81, 3.35], [3.236, 5.204, 4.724], [9.452, 6.917, 0.859]]}}, "structure_relaxed_by_dft": {"cubic_cell_side_angstrom": 10.438, "positions_angstrom": {"Al": [[5.223, 7.049, 3.491], [10.118, 1.888, 4.704], [3.356, 9.844, 3.239], [3.496, 10.356, 8.239], [4.855, 2.005, 6.496], [4.489, 4.047, 4.226], [7.55, 0.419, 6.884], [5.913, 4.08, 0.483], [0.054, 2.38, 0.637], [6.016, 1.584, 9.38], [7.879, 9.615, 0.214], [2.507, 5.502, 3.046], [2.623, 1.237, 5.215], [1.629, 9.888, 0.37], [10.027, 7.799, 9.711], [7.328, 1.928, 1.457], [8.448, 2.85, 8.933], [7.418, 7.95, 8.447], [7.105, 4.27, 3.471], [7.817, 6.596, 1.732], [0.298, 5.602, 0.568], [9.521, 9.388, 5.037], [3.578, 6.466, 5.883], [0.441, 6.453, 5.132], [6.931, 9.568, 3.193], [9.897, 4.226, 3.057], [5.605, 6.627, 9.895], [9.58, 0.345, 2.234], [2.898, 7.481, 1.122], [1.834, 8.93, 6.181], [7.314, 1.875, 4.704], [4.076, 4.229, 8.411], [2.16, 2.586, 2.589], [2.997, 2.23, 10.037], [9.691, 5.579, 7.986]], "Na": [[0.189, 7.916, 2.48], [1.729, 3.888, 6.652], [5.001, 9.528, 0.376], [6.586, 4.779, 7.104], [5.241, 9.264, 6.272], [2.522, 6.949, 8.718], [4.913, 1.64, 2.472], [7.514, 7.357, 5.377], [0.216, 0.888, 7.799]], "O": [[0.433, 5.908, 9.303], [8.705, 1.329, 5.806], [9.038, 1.879, 1.586], [10.102, 0.236, 3.876], [6.259, 3.368, 4.803], [0.49, 0.45, 1.153], [0.74, 5.457, 3.661], [6.213, 6.717, 8.228], [7.156, 2.985, 10.197], [1.786, 6.093, 1.394], [5.083, 9.632, 3.055], [5.111, 0.202, 8.735], [3.669, 5.517, 7.326], [6.77, 7.677, 2.788], [2.542, 0.471, 9.666], [3.62, 6.96, 2.715], [3.858, 2.638, 5.158], [5.661, 5.333, 3.581], [2.63, 9.208, 1.732], [1.962, 7.247, 5.665], [9.85, 7.724, 4.539], [7.775, 9.455, 4.729], [7.542, 1.457, 8.296], [4.703, 2.325, 0.122], [9.009, 7.187, 8.327], [2.669, 9.806, 4.87], [10.024, 2.343, 9.419], [10.184, 4.125, 1.258], [3.356, 3.878, 2.718], [8.695, 3.143, 4.047], [2.889, 8.882, 7.58], [9.301, 9.407, 9.714], [2.896, 1.152, 3.257], [10.416, 5.436, 6.427], [3.459, 0.939, 6.816], [8.502, 4.342, 8.1], [1.853, 2.566, 0.873], [7.359, 9.208, 7.295], [5.296, 3.025, 7.843], [8.383, 9.523, 1.936], [7.05, 1.047, 3.115], [8.403, 5.37, 2.935], [1.081, 1.872, 5.752], [2.681, 3.249, 8.696], [4.805, 4.934, 9.835], [0.215, 9.519, 6.389], [4.136, 7.511, 10.365], [4.942, 7.367, 5.212], [6.414, 3.347, 2.073], [1.268, 8.259, 10.281], [6.17, 1.007, 5.892], [6.648, 5.753, 0.715], [6.886, 8.242, 10.175], [6.784, 0.575, 0.399], [0.601, 2.8, 3.345], [3.234, 5.218, 4.715], [9.422, 6.882, 0.852]]}}, "run_times": ["melt and quench on the learned potential PET-MAD-S 1.6 (with VASP's single points, to correct its pressure), 6 runs (100 to 101 atoms): 4,866 to 6,395 s each on 4 vCPUs (AMD EPYC, Intel Xeon).", "r²SCAN+rVV10 relaxation in VASP, 6 runs (100 to 101 atoms): 320 to 614 s each on 16 vCPUs (AMD EPYC, Intel Xeon).", "r²SCAN response to a field in VASP, 4 runs (100 to 101 atoms): 1,049 to 1,581 s each on 16 vCPUs (AMD EPYC).", "r²SCAN+rVV10 force constants in VASP, 4 runs (100 to 101 atoms): 866 to 1,132 s each on 16 vCPUs (AMD EPYC).", "r²SCAN+rVV10 elastic constants in VASP, 6 runs (100 to 101 atoms): 1,191 to 2,320 s each on 16 vCPUs (AMD EPYC, Intel Xeon).", "HSE06 levels in VASP, 4 runs (100 to 101 atoms): 139 to 165 s each on 16 vCPUs (AMD EPYC).", "r²SCAN optical spectrum in VASP, 4 runs (100 to 101 atoms): 482 to 588 s each on 16 vCPUs (AMD EPYC)."]}